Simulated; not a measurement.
{"formula": "Ca2Cu2Zn3", "space_group": "C2/m", "property": "electric field gradients and quadrupole couplings", "method": {"name": "r²SCAN", "program": "dft", "known_error": "In our tests on 74 crystals, 83 quadrupole couplings of various elements lay typically 10% from the measured ones, and within 25% four times in five, though small ones can be far off."}, "notes": ["The gradients are for atoms at rest. Vzz is the tensor's principal value of largest size. A coupling is the size of eQVzz/h, for the isotope's tabulated quadrupole moment Q (Stone, IAEA, INDC(NDS)-0833, 2021). A site's number counts its element's sites in the structure's order."], "caution": "Some of these results are doubtful; see the notes after them.", "structure": {"cell": {"a": 10.375, "b": 4.071, "c": 7.106, "beta": 118.39}, "sites": [["Ca", "4i", 0.3638, 0, 0.236], ["Cu", "4i", 0.3723, 0, 0.8039], ["Zn", "2a", 0, 0, 0], ["Zn", "4i", 0.1534, 0, 0.4303]], "relaxed_in": "r²SCAN", "starting_structure": "a calculated one from the Alexandria database"}, "values": {"sites": {"Ca": {"Vzz_1e21_V_per_m2": -2.43, "asymmetry": 0.74, "isotope": "43Ca", "quadrupole_coupling_size_MHz": 2.4, "highest_NQR_line_MHz": 0.483}, "Cu": {"Vzz_1e21_V_per_m2": 4.97, "asymmetry": 0.26, "Vzz_axis": "at 83° to its shortest bond (to Zn)", "isotope": "63Cu", "quadrupole_coupling_size_MHz": 26.5, "highest_NQR_line_MHz": 13.4}, "Zn1": {"Vzz_1e21_V_per_m2": 7.17, "asymmetry": 0.34, "isotope": "67Zn", "quadrupole_coupling_size_MHz": 21.1, "highest_NQR_line_MHz": 6.2}, "Zn2": {"Vzz_1e21_V_per_m2": 4.46, "asymmetry": 0.41, "isotope": "67Zn", "quadrupole_coupling_size_MHz": 13.2, "highest_NQR_line_MHz": 3.83}}}, "ground_state": {"method": "r²SCAN", "program": "dft", "energy_above_hull_meV_per_atom": 13, "magnetic_order": "none"}, "notes_on_the_results": {"notes": ["By Löwdin's projections, Cu's d orbitals hold 9.79 electrons, and dxy + dx²−y² − (dxz + dyz)/2 − dz² is −0.01, with z along the axis of Vzz. These counts move charge from anions to cations, so they compare only between sites with like neighbours, and to about 0.03 electron. A positive imbalance makes Vzz more positive, but uneven p orbitals, which aren't counted, often outweigh it.", "At Ca, Zn1 and Zn2, a coarser mesh of k-points may change the gradient by up to a quarter, or by 0.04 × 10²¹ V/m² where it is small."]}, "run_times": {"this_property": ["r²SCAN single point with electric field gradients, 2 runs (7 atoms): 21 s (1,470 k-points) and 27 s (2,916 k-points) on 16 vCPUs (AMD EPYC).", "r²SCAN single point (7 atoms, 672 k-points): 19 s on 16 vCPUs (AMD EPYC).", "Together these used 18 vCPU-minutes."]}}